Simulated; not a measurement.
{"title": "BH₃(g) → BH₂* + H*, at the two atoms of one dimer (bare Si and bare Si) on otherwise H-covered 3C-SiC(001)-2×1", "sort": "dissociative adsorption", "process": "epitaxy on 3C-SiC from the vapour, or its doping, pretreatment or contamination", "equation": "BH₃(g) → BH₂* + H*", "surface": "H-covered 3C-SiC(001)-2×1: rows of dimers, eight to a cell, on the face that ends in Si. Each dangling bond bears H, except at the reacting site. The site is the two atoms of one dimer (Si and Si), which are bare. What it costs to uncover a site isn't counted. In the equation, * marks a group on the surface.", "molecules": ["borane"], "series": [{"series": "dissociative adsorption, as the crystal changes (reaction: BH₃(g) → BH₂* + H*; face: (001)-2×1; cover of the other sites: H; site: the two atoms of one dimer)", "what_changes": "the crystal", "here": "3C-SiC, at the two atoms of one dimer (bare Si and bare Si)"}, {"series": "dissociative adsorption, as the reaction changes (crystal: 3C-SiC; face: (001)-2×1; cover of the other sites: H; at the two atoms of one dimer (bare Si and bare Si))", "what_changes": "the reaction", "here": "BH₃(g) → BH₂* + H*"}], "method": {"slab": "The slab has 7 atomic layers, and was built at the bulk's r²SCAN+rVV10 lattice constants. Its lowest two layers are held, as is the underside's ending of H on dimers. The top's reconstruction and cover were chosen, and weren't tested against others. For this record DFT relaxed all but the 48 held atoms of the slab's 142 (Si₆₄C₄₈H₃₀), in a periodic cell of 12.31 by 12.31 Å at 90° (1.52 nm²) that is 25 Å high.", "dft": "Plane-wave PAW DFT in our DFT code, with a cutoff of 510 eV (around which the plane waves fade out), a 2×2 mesh of k-points shifted from Γ by 0.5 and 0.5 of a step, Gaussian smearing of 0.02 eV and a dipole correction. Each gas is one molecule in a box, at the same cutoff. Structures were converged on r²SCAN+rVV10's own forces, to 0.03 eV/Å unless a doubt says otherwise, by our optimiser, in which a learned potential only chooses the next point. Each energy is then a single point with a search for lower electronic states, magnetic ones included. The values in HSE06-D3(BJ), rev-vdW-DF2 and RPBE are such single points on r²SCAN+rVV10's structures, and not those methods' own minima or saddles. RPBE has no dispersion term, so can put a state that dispersion binds, as it does a large adsorbed molecule, far too high.", "search": "Paths were searched with the potential PET-MAD (PET-MAD-S 1.6, learned from r²SCAN without spin), with D3(BJ) added. From 2 choices of reacting atoms it relaxed 112 poses with the bonds half made, tried to climb from 16 of them to saddles, and drove the bonds from 10 other starts, and found 3 paths, repeats included. 2 of the lowest paths were then tried in DFT. The record gives one that runs downhill from the gas if there is one, and otherwise the lowest, preferring those without side reactions. Each saddle has a negative curvature in DFT, and was followed down on both sides. A lower path, or another reaction altogether, may exist. Any barrier between the gas and the path's start wasn't searched for in DFT.", "zero_point_terms": "They are harmonic, from the vibrations of 12 atoms at and around the reacting bonds, with all the others held. Each is for r²SCAN+rVV10's own states, and needn't suit a method whose value is between others.", "warnings": "The optimiser's points go through the program's interface for dynamics, which can warn of a trajectory's energy whenever the search jumps to an unrelated structure. A real change of electronic state at a given structure shows against its single point, and is then listed as a doubt."}, "known_errors": ["This sort of step missed our check against measurements. Against 3 measured activation energies of hydrides' and HCl's sticking on Si(001) and Ge(001), with zero-point terms added and the lowest of our mechanisms for each, r²SCAN+rVV10 was off by 0.33 eV on average (98% of their mean size), and too low in each. On the same structures the error was 0.26 eV (77%) in HSE06-D3(BJ), 0.21 eV (62%) in rev-vdW-DF2, 0.19 eV (57%) in RPBE. An apparent activation energy of sticking is only a rough measure of the saddle's energy from the gas.", "In 94 random steps of this kind, a second search with two to four times the tries found a path more than 0.1 eV lower, or one with no barrier, in 6, where barriers averaged 1.0 eV. Six slower ones hadn't ended, and neither search can find a mechanism that wasn't among its routes.", "On our structures, mostly of non-metals, VASP's single points repeated 133 of r²SCAN+rVV10's barriers to 0.008 eV on average (1% of their mean size), and 159 reaction energies to 0.012 eV (1%). A finer k-mesh moved such values by under 0.01 eV on average (under 1%), and by 0.17 eV at most.", "Energies are electronic ones, extrapolated to no smearing, with no zero-point, thermal or entropy terms and no spin–orbit coupling. They hold for this slab and coverage, and the slab's size wasn't varied for this case."], "reacting_bonds": {"site_and_mechanism": "BH₂ goes to a surface Si atom and H to the other", "bonds_to_form": ["B143–Si12", "H144–Si11"], "bonds_to_break": ["B143–H144"]}, "outcome": "One saddle was found on the path.", "values": [{"quantity": "barrier", "definition": "The energy of the saddle less that of the path's start.", "eV": {"r²SCAN+rVV10": 0.19, "HSE06-D3(BJ)": 0.17, "rev-vdW-DF2": 0.21, "RPBE": 0.23}, "agreement": "The slab's 3 methods with dispersion span 0.04 eV, or 21% of r²SCAN+rVV10's value.", "zero_point_term_to_add_eV": {"r²SCAN+rVV10": -0.02}}, {"quantity": "saddle's energy from the gas", "definition": "The energy of the saddle less that of the reactants apart. It's negative where the saddle lies below the gas's level.", "eV": {"r²SCAN+rVV10": -1.63, "HSE06-D3(BJ)": -1.75, "rev-vdW-DF2": -1.49, "RPBE": -1.13}, "agreement": "The slab's 3 methods with dispersion agree on the sign, and span 0.26 eV, or 16% of r²SCAN+rVV10's value. RPBE, without dispersion, has the same sign as r²SCAN+rVV10.", "zero_point_term_to_add_eV": {"r²SCAN+rVV10": 0.06}}, {"quantity": "reverse barrier", "definition": "The energy of the saddle less that of the path's end.", "eV": {"r²SCAN+rVV10": 1.95, "HSE06-D3(BJ)": 1.92, "rev-vdW-DF2": 1.81, "RPBE": 1.66}, "agreement": "The slab's 3 methods with dispersion span 0.14 eV, or 7% of r²SCAN+rVV10's value.", "zero_point_term_to_add_eV": {"r²SCAN+rVV10": -0.06}}, {"quantity": "adsorption energy", "definition": "The energy of the path's start less that of the reactants apart. It's negative where the gas binds. In that state Si12–B143 formed already, though none of the step's bonds has parted. Only places near the reacting sites were searched.", "eV": {"r²SCAN+rVV10": -1.82, "HSE06-D3(BJ)": -1.91, "rev-vdW-DF2": -1.7, "RPBE": -1.35}, "agreement": "The slab's 3 methods with dispersion agree on the sign, and span 0.21 eV, or 12% of r²SCAN+rVV10's value. RPBE, without dispersion, has the same sign as r²SCAN+rVV10.", "zero_point_term_to_add_eV": {"r²SCAN+rVV10": 0.09}}, {"quantity": "reaction energy", "definition": "The energy of the path's end less that of the reactants apart. It's negative where the step releases energy. The product is the minimum in which this path ends, and may not be the lowest.", "eV": {"r²SCAN+rVV10": -3.58, "HSE06-D3(BJ)": -3.67, "rev-vdW-DF2": -3.3, "RPBE": -2.79}, "agreement": "The slab's 3 methods with dispersion agree on the sign, and span 0.37 eV, or 10% of r²SCAN+rVV10's value. RPBE, without dispersion, has the same sign as r²SCAN+rVV10.", "zero_point_term_to_add_eV": {"r²SCAN+rVV10": 0.13}}], "rate_constants": {"about": "log₁₀ of rates in s⁻¹ over one saddle at one site, by harmonic transition-state theory. Each takes its method's energies, and r²SCAN+rVV10's quantum vibrations of the atoms that the zero-point terms cover, with those under 50 cm⁻¹ raised to that. The spread is that of the methods with dispersion. It isn't the whole error, since tunnelling, other paths, anharmonic motion and the other atoms' entropy are left out. None is given where a barrier is too low for the theory, or from a molecule that the method binds by under 3kT. They haven't been checked against measurements, and aren't rates of growth or etching.", "tables": [{"of": "From the path's start over the saddle. The molecule can desorb instead, so this doesn't rank gases by how readily they react.", "rates": [{"celsius": 1100, "log10_per_second": {"r²SCAN+rVV10": 11.9, "HSE06-D3(BJ)": 12.0, "rev-vdW-DF2": 11.9, "RPBE": 11.8}, "spread_in_decades": 0.1}, {"celsius": 1350, "log10_per_second": {"r²SCAN+rVV10": 12.0, "HSE06-D3(BJ)": 12.1, "rev-vdW-DF2": 12.0, "RPBE": 11.9}, "spread_in_decades": 0.1}, {"celsius": 1600, "log10_per_second": {"r²SCAN+rVV10": 12.1, "HSE06-D3(BJ)": 12.2, "rev-vdW-DF2": 12.1, "RPBE": 12.0}, "spread_in_decades": 0.1}]}, {"of": "Backwards from the path's end over the saddle.", "rates": [{"celsius": 1100, "log10_per_second": {"r²SCAN+rVV10": 6.7, "HSE06-D3(BJ)": 6.8, "rev-vdW-DF2": 7.2, "RPBE": 7.7}, "spread_in_decades": 0.5}, {"celsius": 1350, "log10_per_second": {"r²SCAN+rVV10": 7.8, "HSE06-D3(BJ)": 7.9, "rev-vdW-DF2": 8.2, "RPBE": 8.7}, "spread_in_decades": 0.4}, {"celsius": 1600, "log10_per_second": {"r²SCAN+rVV10": 8.6, "HSE06-D3(BJ)": 8.7, "rev-vdW-DF2": 9.0, "RPBE": 9.4}, "spread_in_decades": 0.4}]}]}, "notes": ["In the potential, 2 of the 3 paths that were found reached the product with no saddle.", "HSE06-D3(BJ)'s values are less sure, since the program warned of the surface before the step (dispersion reference change)."], "states": {"about": "All of these are r²SCAN+rVV10's, unless a key names another method. An atom's number is its place in the cell, and a bonded neighbour is any atom within about 1.3 times the sum of the covalent radii, which at a saddle can be a mere contact. Energies count from the surface before the step, with any arriving gas far away. An imaginary wavenumber is from DFT's curvature along a direction that the optimiser's model gave, so its size is a lower limit. Stiff vibrations are the harmonic ones above 1300 cm⁻¹, of the atoms around the reacting bonds alone. Bader's charges are left out where their basins were doubtful, and on a slab with covalent bonds between like atoms, where their signs can mislead. Löwdin's are on another scale, and are too positive by the electrons that their orbitals miss, as their mean shows. A slab's gap and edges are those of the whole thin slab at its k-points, surface states and underside included, so they aren't the material's own. Those points omit Γ, so they can overstate even the slab's gap, and serve only to compare states. Where a molecule has no bound empty level, its LUMO is a state of its box. The dipole is the whole cell's, and is positive where its positive end is on top.", "in_order": [{"state": "the surface before the step", "is": "a minimum", "bonded_neighbours_Å": {"Si11": "C23 1.99, C27 1.99, Si12 2.37", "Si12": "C24 1.83, C28 1.83, Si11 2.37"}, "loewdin_charges_e": {"Si11": 0.19, "Si12": 0.81, "mean of all atoms": 0.04}, "gap_eV": {"r²SCAN+rVV10": 1.06, "HSE06-D3(BJ)": 1.6}, "band_edges_from_the_vacuum_eV": {"r²SCAN+rVV10": {"highest_filled": -4.86, "lowest_empty": -3.8}, "HSE06-D3(BJ)": {"highest_filled": -5.11, "lowest_empty": -3.51}}, "dipole_e_Å": 0.04}, {"state": "the arriving gas", "is": "a molecule of BH₃", "lengths_Å": {"B143–H144": 1.19}, "stiff_vibrations_per_cm": [2560, 2691, 2692], "bonded_neighbours_Å": {"B143": "H145 1.19, H146 1.19, H144 1.19", "H144": "B143 1.19"}, "loewdin_charges_e": {"B143": 0.02, "H144": 0.06, "mean of all atoms": 0.05}, "homo_lumo_gap_eV": {"r²SCAN+rVV10": 6.27, "HSE06-D3(BJ)": 7.17}}, {"state": "the path's start", "is": "a minimum", "energy_eV": -1.82, "lengths_Å": {"B143–Si12": 1.99, "H144–Si11": 3.38, "B143–H144": 1.22}, "stiff_vibrations_per_cm": [2366, 2403, 2521], "bonded_neighbours_Å": {"Si11": "C23 1.82, C27 1.82, Si12 2.37", "Si12": "C28 1.95, C24 1.95, B143 1.99, Si11 2.37", "B143": "H145 1.20, H146 1.22, H144 1.22, Si12 1.99", "H144": "B143 1.22"}, "loewdin_charges_e": {"Si11": 0.84, "Si12": 0.71, "B143": -0.7, "H144": 0.03, "mean of all atoms": 0.04}, "gap_eV": {"r²SCAN+rVV10": 1.59, "HSE06-D3(BJ)": 2.22}, "dipole_e_Å": -0.44}, {"state": "the saddle", "is": "a saddle", "energy_eV": -1.63, "lengths_Å": {"B143–Si12": 2.02, "H144–Si11": 2.53, "B143–H144": 1.25}, "angles_deg": {"H144–B143–Si12": 101, "B143–H144–Si11": 96}, "imaginary_wavenumber_per_cm": 247, "stiff_vibrations_per_cm": [2117, 2401, 2495], "bonded_neighbours_Å": {"Si11": "C27 1.82, C23 1.82, Si12 2.28", "Si12": "C24 1.92, C28 1.92, B143 2.02, Si11 2.28", "B143": "H145 1.21, H146 1.22, H144 1.25, Si12 2.02", "H144": "B143 1.25"}, "loewdin_charges_e": {"Si11": 0.89, "Si12": 0.66, "B143": -0.66, "H144": 0.01, "mean of all atoms": 0.04}, "gap_eV": {"r²SCAN+rVV10": 1.64, "HSE06-D3(BJ)": 2.27}, "dipole_e_Å": -0.32}, {"state": "the path's end", "is": "a minimum", "energy_eV": -3.58, "lengths_Å": {"B143–Si12": 1.89, "H144–Si11": 1.48, "B143–H144": 2.73}, "stiff_vibrations_per_cm": [2223, 2513, 2585], "bonded_neighbours_Å": {"Si11": "H144 1.48, C23 1.89, C27 1.89, B143 2.12, Si12 2.74", "Si12": "C24 1.86, C28 1.86, B143 1.89, Si11 2.74", "B143": "H146 1.20, H145 1.20, Si12 1.89, Si11 2.12", "H144": "Si11 1.48"}, "loewdin_charges_e": {"Si11": 0.84, "Si12": 0.92, "B143": -0.71, "H144": -0.08, "mean of all atoms": 0.04}, "gap_eV": {"r²SCAN+rVV10": 2.49, "HSE06-D3(BJ)": 3.04}, "dipole_e_Å": -0.07, "other_bonds_since_the_reactants": "Si11–B143 formed"}]}, "structures": {"about": "Positions in Å of the reacting groups and the atoms that hold them, with the vacuum along +z. The slab is periodic in its plane, so two bonded atoms may be printed a cell apart. The minima and saddles are r²SCAN+rVV10's.", "the path's start": "Si11 6.66 6.15 13.55; Si12 9.00 6.16 13.96; C23 6.14 4.60 12.76; C24 9.23 4.62 12.79; C27 6.14 7.71 12.76; C28 9.22 7.70 12.79; B143 9.20 6.19 15.93; H144 8.51 7.16 16.20; H145 10.32 6.25 16.37; H146 8.60 5.17 16.25", "the saddle": "Si11 6.67 6.16 13.50; Si12 8.93 6.16 13.85; C23 6.13 4.58 12.77; C24 9.25 4.59 12.78; C27 6.14 7.73 12.76; C28 9.24 7.72 12.77; B143 8.46 6.13 15.82; H144 7.40 6.81 15.83; H145 9.24 6.54 16.64; H146 8.14 4.96 15.96", "the path's end": "Si11 6.32 6.16 13.86; Si12 9.06 6.16 13.80; C23 6.18 4.62 12.77; C24 9.23 4.62 12.77; C27 6.18 7.69 12.77; C28 9.23 7.69 12.77; B143 7.90 6.16 15.29; H144 5.20 6.16 14.83; H145 7.72 7.19 15.88; H146 7.72 5.12 15.88"}, "run_times": ["relaxations with the learned potential PET-MAD and D3(BJ) (142 atoms): 204 s on 8 vCPUs (AMD EPYC).", "search for the step's paths with the learned potential PET-MAD and D3(BJ) (146 atoms): 4,378 s on 16 vCPUs (AMD EPYC).", "r²SCAN+rVV10 relaxation in our DFT code, with the learned potential PET-MAD choosing the steps, 2 runs (142 to 146 atoms): 70 to 138 s each on 16 vCPUs (AMD EPYC, Intel Xeon).", "r²SCAN+rVV10 single point in our DFT code, with a search for lower electronic states, 5 runs (142 to 146 atoms): 171 to 403 s each on 16 vCPUs (AMD EPYC, AMD EPYC 9755, Intel Xeon).", "r²SCAN+rVV10 relaxation of a molecule in our DFT code, with the learned potential PET-MAD choosing the steps (4 atoms): 18 s on 8 vCPUs (AMD EPYC).", "r²SCAN+rVV10 single point of a molecule in our DFT code, with a search for lower electronic states (4 atoms): 20 s on 8 vCPUs (AMD EPYC).", "r²SCAN+rVV10 search for saddles and their ends in our DFT code, with the learned potential PET-MAD choosing the steps (146 atoms): 1,417 s on 16 vCPUs (AMD EPYC).", "rev-vdW-DF2 single point of a molecule in our DFT code, with a search for lower electronic states (4 atoms): 9 s on 8 vCPUs (AMD EPYC).", "RPBE single point of a molecule in our DFT code, with a search for lower electronic states (4 atoms): 6 s on 8 vCPUs (AMD EPYC).", "HSE06-D3(BJ) single point of a molecule in our DFT code, with a search for lower electronic states (4 atoms): 12 s on 8 vCPUs (AMD EPYC).", "rev-vdW-DF2 single point in our DFT code, with a search for lower electronic states (142 atoms): 104 s on 16 vCPUs (AMD EPYC).", "RPBE single point in our DFT code, with a search for lower electronic states (142 atoms): 100 s on 16 vCPUs (AMD EPYC).", "HSE06-D3(BJ) single point in our DFT code, with a search for lower electronic states (142 atoms): 22 s on one H100.", "rev-vdW-DF2 single points on 3 structures in our DFT code, with a search for lower electronic states (146 atoms): 345 s on 16 vCPUs (Intel Xeon 6975P-C).", "RPBE single points on 3 structures in our DFT code, with a search for lower electronic states (146 atoms): 281 s on 16 vCPUs (Intel Xeon).", "HSE06-D3(BJ) single points on 3 structures in our DFT code, with a search for lower electronic states (146 atoms): 62 s on one H100.", "r²SCAN+rVV10 force constants by finite differences in our DFT code, 4 runs (142 to 146 atoms): 670 to 1,583 s each on 16 vCPUs (AMD EPYC, Intel Xeon).", "r²SCAN+rVV10 force constants by finite differences in our DFT code (4 atoms): 39 s on 8 vCPUs (AMD EPYC)."]}